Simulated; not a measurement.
{"formula": "C8H9N3O3", "space_group": "P2_1", "property": "relaxed structure and formation energy", "method": {"name": "r²SCAN+rVV10", "program": "dft", "known_error": "On molecular and organic crystals with hydrogen in our tests, none with a Hubbard U, it put 14 formation energies 0.1 eV per atom below their measured enthalpies, and made volumes 5% too small, on average. Its competing phases and elements may have used any of our builds. Put on one zero, their energies agreed within 0.13 meV per atom in nine of ten, but about one magnetic run in fifty ended in another state."}, "notes": ["The hull is built from a list of measured and predicted phases of these elements, in the same method. Most of those were relaxed by a learned potential and then loosely by DFT, which in a few left the potential's cell as it was.", "The formation energy leaves out zero-point energy, which matters with so much hydrogen, and in our tests those of compounds rich in N–H bonds lay 0.06 to 0.19 eV per atom below their measured enthalpies.", "The cohesive energy is relative to free atoms, and not to free molecules.", "An organic compound can lie far above the hull and still keep, since its bonds change only over high barriers.", "The groups are judged by their atoms' distances, and leave out bonds to metals.", "A label such as C1 counts that element's sites, in the structure's order.", "The formation energy is relative to graphite, H₂ molecules, O₂ molecules and N₂ molecules.", "Our list of phases has no other structure of this formula, so none was compared."], "caution": "Some of these results are doubtful; see the notes after them.", "structure": {"cell": {"a": 6.463, "b": 4.968, "c": 12.904, "beta": 94.6}, "sites": [["C", "2a", 0.004, 0.0137, 0.3792], ["C", "2a", 0.035, 0.8379, 0.2982], ["C", "2a", 0.0637, 0.9684, 0.8255], ["C", "2a", 0.1118, 0.1445, 0.7358], ["C", "2a", 0.1766, 0.5, 0.5694], ["C", "2a", 0.1869, 0.0459, 0.9259], ["C", "2a", 0.2923, 0.1356, 0.6816], ["C", "2a", 0.3249, 0.3091, 0.5997], ["H", "2a", 0.1002, 0.4988, 0.1615], ["H", "2a", 0.1216, 0.163, 0.4009], ["H", "2a", 0.0879, 0.7557, 0.8097], ["H", "2a", 0.1754, 0.8518, 0.2577], ["H", "2a", 0.2012, 0.6351, 0.5056], ["H", "2a", 0.2102, 0.6482, 0.9698], ["H", "2a", 0.3094, 0.0839, 0.1067], ["H", "2a", 0.4663, 0.2919, 0.5607], ["H", "2a", 0.4911, 0.8694, 0.0866], ["O", "2a", 0.226, 0.2848, 0.9491], ["O", "2a", 0.4097, 0.408, 0.3539], ["O", "2a", 0.4521, 0.811, 0.7883], ["N", "2a", 0.2411, 0.8433, 0.9895], ["N", "2a", 0.3341, 0.8866, 0.0904], ["N", "2a", 0.4557, 0.9388, 0.7073]], "relaxed_in": "r²SCAN+rVV10", "before_relaxation": {"source": "a measured one from the Crystallography Open Database", "space_group": "P2_1", "cell": {"a": 6.696, "b": 4.939, "c": 13.359, "beta": 92.36}, "sites": [["C", "2a", 0.005, 0, 0.3741], ["C", "2a", 0.026, 0.8297, 0.293], ["C", "2a", 0.0842, 0.9681, 0.8281], ["C", "2a", 0.1223, 0.1459, 0.739], ["C", "2a", 0.1673, 0.4904, 0.5714], ["C", "2a", 0.1948, 0.0613, 0.9232], ["C", "2a", 0.2934, 0.1438, 0.6816], ["C", "2a", 0.3166, 0.3098, 0.5991], ["H", "2a", 0.058, 0.466, 0.1609], ["H", "2a", 0.1064, 0.1213, 0.3922], ["H", "2a", 0.1247, 0.7844, 0.8132], ["H", "2a", 0.1435, 0.8377, 0.2583], ["H", "2a", 0.1818, 0.6047, 0.5169], ["H", "2a", 0.214, 0.7047, 0.9731], ["H", "2a", 0.298, 0.0897, 0.0987], ["H", "2a", 0.4318, 0.2993, 0.5628], ["H", "2a", 0.458, 0.9237, 0.0814], ["O", "2a", 0.2291, 0.3042, 0.9407], ["O", "2a", 0.421, 0.4087, 0.359], ["O", "2a", 0.4754, 0.8597, 0.7893], ["N", "2a", 0.242, 0.8671, 0.9886], ["N", "2a", 0.3249, 0.9201, 0.0856], ["N", "2a", 0.4602, 0.9562, 0.706]]}}, "values": {"formation_energy_eV_per_atom": -0.158, "energy_above_hull_meV_per_atom": 366, "cohesive_energy_eV_per_atom": 4.75, "band_gap_eV": 1.6, "gap_is_direct": true, "least_direct_gap_eV": 1.6, "density_g_per_cm3": 1.57, "volume_Å3_per_atom": 8.98, "magnetic_order": "none", "covalent_groups_of_non_metals_per_formula_unit": {"C8H9N3O3": 1}, "dimensions_of_bonding": 0, "is_polar": true, "nearest_neighbours_Å": {"H–N": 1.02, "C–H": 1.08, "O–N": 1.23, "C–O": 1.24, "C–C": 1.38}, "neighbours": {"C1, C2, C5 and C8": "1 H at 1.08 Å and 2 C at 1.38 to 1.40 Å (C–C–C 119 to 122°)", "C3": "2 H at 1.09 and 1.10 Å (108° apart) and 2 C at 1.50 and 1.52 Å (C–C–C 113°)", "C4": "3 C (1 at 1.40, 1 at 1.41 and 1 at 1.50 Å)", "C6": "1 O at 1.24 Å, 1 N at 1.33 Å (O–C–N 122°) and 1 C at 1.52 Å", "C7": "2 C at 1.39 and 1.41 Å and 1 N at 1.46 Å", "H1, H2, H3, H4, H5 and H8": "1 C at 1.08 to 1.10 Å", "H6 and H9": "1 N at 1.02 Å, facing 1 O at 1.83 to 1.97 Å (N–H···O 165 to 167°)", "H7": "1 N at 1.02 Å, facing 1 O at 2.27 Å (N–H···O 119°)", "O1": "1 C at 1.24 Å", "O2 and O3": "1 N at 1.23 Å", "N1": "1 H at 1.02 Å, 1 C at 1.33 Å and 1 N at 1.41 Å (C–N–N 122°)", "N2": "2 H at 1.02 Å (105° apart) and 1 N at 1.41 Å", "N3": "2 O at 1.23 Å (123° apart) and 1 C at 1.46 Å"}, "lowest_mixture_of_other_formulas": [{"formula": "NH4CH2O2N", "space_group": "Ibam", "share_of_atoms": 0.717, "formation_energy_eV_per_atom": -0.731, "structure_is_from": "the Materials Project"}, {"formula": "C", "share_of_atoms": 0.283}], "energy_above_that_mixture_meV_per_atom": 366}, "measured": ["Measured at 173 K: a = 6.696 Å, b = 4.939 Å, c = 13.359 Å and β = 92.36° (Praveen et al., Acta Crystallographica E, 2012; COD 2236935). The relaxed volume is 6.4% smaller. In the measured cell, the relaxed fractional coordinates put every atom but H within 0.25 Å of its measured place, and every H within 0.36 Å. A measured place of H is often rough, above all where it was found with X-rays, which hardly see H and put it too near the atom that it is bonded to.", "Measured: volume 9.60 Å³/atom (173 K, diffraction)."], "notes_on_the_results": {"notes": ["DFT reaches this structure both by itself and after a learned potential has taken the relaxation's first steps. No distortion of lower symmetry was looked for, except any that an order of spins or orbitals brings, so the crystal may be unstable against one.", "Its volume ends 6% smaller than in the measured structure from which it began. The calculation leaves out thermal and zero-point expansion.", "The strongest bonds, judged by their lengths, form separate C₈H₉O₃N₃ groups, and the shortest contact between those is H–O at 1.83 Å. Between atoms other than H it is O–N at 2.82 Å.", "No moments survive from a start with parallel spins.", "The band gap is direct, at the zone-boundary point k = (0.5, 0, −0.5). The valence bands are as high at the zone-boundary point k = (0.5, 0, 0), to within 0.01 eV. Here k is in the reciprocal axes of the conventional cell.", "In our tests on crystals of molecules, so narrow a gap in r²SCAN+rVV10 was typically 25 to 40% narrower than HSE06's, which may itself be too narrow."]}, "run_times": {"relaxation_and_ground_state": ["The learned potential PET-MAD, first guess at the structure, which DFT may not use (46 atoms): 43 s on 4 vCPUs (AMD EPYC).", "r²SCAN+rVV10 single point, 2 runs (46 atoms, 24 k-points, spin-polarised): 11 to 13 s each on 16 vCPUs (AMD EPYC).", "r²SCAN+rVV10 relaxation, 5 runs (46 atoms): from 12 s (24 k-points, 2 steps) to 35 s (24 k-points, 15 steps) on 16 vCPUs (AMD EPYC), summing to 1.8 min.", "r²SCAN+rVV10 single point with band energies, 2 runs (46 atoms, 24 k-points): 10 s (bands at 11 k-points) and 22 s (bands at 72 k-points) on 16 vCPUs (AMD EPYC).", "Together these used 47 vCPU-minutes."]}}